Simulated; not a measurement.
{"formula": "SrCaPt2Ga2", "space_group": "P-3m1", "property": "Bader charges", "method": {"name": "r²SCAN, with Bader's analysis of the density", "program": "our DFT code", "known_error": "In our tests on over 100 crystals, our DFT code's and VASP's mean charges of an element differed by 0.01 e in the median, and by about 0.3 e at most, in perchlorates, where our DFT code's match a calculation with all the electrons."}, "notes": ["A Bader charge is not an oxidation state: in a salt it's usually smaller, and in an alloy it also counts how the atoms share the space.", "Our own script averages the atoms' charges, and gives any maximum of the density on a bond between two like atoms of a non-metal or metalloid to those atoms.", "Electrons between the atoms, as in an electride, count as an atom's unless the density has a maximum there.", "The values leave out spin–orbit coupling."], "values": {"mean_charges_e": {"Sr": 1.41, "Ca": 1.41, "Pt": -1.55, "Ga": 0.14}, "mean_basin_volumes_Å3": {"Sr": 19.3, "Ca": 13.2, "Pt": 31.7, "Ga": 19.4}}, "structure": {"cell": {"a": 4.339, "c": 8.258}, "sites": [["Sr", "1a", 0, 0, 0], ["Ca", "1b", 0, 0, 0.5], ["Pt", "2d", "1/3", "2/3", 0.2721], ["Ga", "2d", "1/3", "2/3", 0.7285]], "relaxed_in": "r²SCAN", "starting_structure": "a calculated one from the Alexandria database"}, "ground_state": {"method": "r²SCAN", "program": "our DFT code", "energy_above_hull_meV_per_atom": 36, "magnetic_order": "none"}, "run_times": {"this_property": ["Our DFT code, r²SCAN single point with Bader charges (6 atoms, 882 k-points): 17 s on 4 vCPUs (AMD EPYC)."]}}